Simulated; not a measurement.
{"material": "A free film of β (C2/m) Ga2O3 with (100) faces, 3 layers of cations thick, at its crystal's own lattice, bare", "series": ["A free film of β (C2/m) Ga2O3 with (100) faces, at its crystal's own lattice, bare. What changes is the thickness."], "method": "Plane-wave PAW DFT in VASP 6.6.1, with static nuclei and a 600 eV cutoff, on a neutral periodic film of Ga6O9 with 14 Å of vacuum and a dipole correction. It was cut from the crystal's r²SCAN+rVV10 structure (indexed on a cell of 12.246, 3.042 and 5.813 Å at 90.0°, 103.8° and 90.0°), with a face of 3.042 × 5.813 Å at 90.0°. Energies are on a 3×3 k-mesh that is shifted off Γ. Levels are on a 6×4 one with Γ, which can miss a band's edge, and so are HSE06's energies, as differences from r²SCAN+rVV10's. One-shot HSE06 is HSE06's energy and levels on r²SCAN+rVV10's orbitals, without self-consistency. There is no vibrational energy, substrate or electrode. The learned potential PET-MAD, with an electrostatic term of ours, relaxed 288 arrangements of a face on 1 cut between the layers of cations, with the inside held, and then 10 whole films. With its steps, r²SCAN+rVV10 relaxed 1 structure. No larger cell was searched, and no other phase unless the film fell into it. Every atom was free, with no symmetry. The other functionals' values are single points on that structure and on its crystal's. By our own marks, a film keeps its phase if at most a twentieth of its middle layers' bonds break, as few are new, and as vectors they lie within 0.35 Å of the crystal's on average. A bond that moves by over 1.2 Å counts as broken.", "known_errors": ["r²SCAN+rVV10's bare surface energies, as means over Wulff shapes, against 17 measured on oxides, nearly all by calorimetry on powders: 28% off on average (our mark is 25%), and 7 are too large in size; the changes between them are 79% off (mark 50%), and 37 of 49 go the right way. This missed our marks. The measurements disagree too: monoclinic ZrO2 has 3.45 J/m² by its heat of solution (Radha et al., 2009), and 1.93 by that of adsorbing water (Drazin and Castro, 2015).", "r²SCAN+rVV10's shifts of the outer atoms, against 18 from diffraction on TiO2, Al2O3, MgO and ZnO: 64% off on average (our mark is 40%), and 12 are too large in size; 16 of 18 have the right sign. This missed our marks.", "The crystals' ionisation energies in HSE06, one-shot or self-consistent, against 9 from photoemission on oxides and GaN: 7% off on average (our mark is 10%), and 3 are too large in size; the changes between them are 71% off (mark 50%), and 24 of 27 go the right way. This missed our marks.", "A search with twice the effort, from another seed, found a lower form, by over 0.02 J/m², in 0 of 40 bare films that keep their phase. The largest gain was 0.00 J/m², or 0% of their mean surface energy.", "The records give the forms so found, but a film with no such start may have missed as much.", "In PBEsol, Quantum ESPRESSO's energies for each area differ from VASP's by 1.1% on average, in 82 of our bare films.", "On average over the 11 of our bare Ga2O3 films that had both, one-shot HSE06 differs from self-consistent HSE06 by 0.3% in the energy for each area, +0.09 eV (+1.2%) in the ionisation energy and +0.02 eV (+0.5%) in the gap."], "thickness_at_the_crystal's_density_nm": 0.89, "r²SCAN+rVV10_phase": "Of the 17 bonds that its middle has as cut, it has broken 0, and it has made 0 new. As vectors they lie 0.06 Å from the crystal's. The coordination there is 4.9. So it keeps its phase.", "energies": {"about": "The film's energy over that of its crystal, for the area of its two faces, so it's their mean.", "surface_energy_J_per_m2": {"r²SCAN+rVV10": 1.166, "r²SCAN": 0.932, "PBEsol": 0.816, "LDA": 1.048, "one-shot HSE06": 0.78, "HSE06": 0.777, "spread_as_percent_of_the_main_value": 33}, "the_compound's_usual_phase": "β (C2/m)", "the_film's_energy_over_that_phase's_crystal_meV_per_cation": {"r²SCAN+rVV10": 429.0, "r²SCAN": 342.9, "PBEsol": 300.1, "LDA": 385.6, "one-shot HSE06": 287.0, "HSE06": 285.9}}, "r²SCAN+rVV10_stress": {"about": "The film's stress beyond its crystal's, as the mean of its two faces. It's positive where a face would shrink, and x is along the cell's first axis.", "surface_stress_N_per_m": {"xx": 2.33, "yy": 2.72, "xy": 0.0}}, "levels_eV": {"the_top's_vacuum_over_the_bottom's": {"r²SCAN+rVV10": -2.05, "r²SCAN": -2.07, "PBEsol": -1.86, "LDA": -1.86, "HSE06": -2.2}, "about_the_edges": "Against the vacuum beside each face. The film's own edges are its last filled and first empty levels, wherever in the film they lie. The crystal's edges are those of the bulk, placed by the mean potential at the middle layers' cations, so they leave out surface states and confinement.", "the_film's_own_edges": {"r²SCAN+rVV10": {"top": {"ionisation_energy": 6.18, "electron_affinity": 4.32}, "bottom": {"ionisation_energy": 8.23, "electron_affinity": 6.37}, "gap": 1.86}, "one-shot HSE06": {"top": {"ionisation_energy": 7.07, "electron_affinity": 4.03}, "bottom": {"ionisation_energy": 9.12, "electron_affinity": 6.08}, "gap": 3.04}, "HSE06": {"top": {"ionisation_energy": 6.87, "electron_affinity": 3.9}, "bottom": {"ionisation_energy": 9.07, "electron_affinity": 6.1}, "gap": 2.97}}, "the_crystal's_edges": {"r²SCAN+rVV10": {"top": {"ionisation_energy": 7.32, "electron_affinity": 4.38}, "bottom": {"ionisation_energy": 9.37, "electron_affinity": 6.43}, "gap": 2.94}, "one-shot HSE06": {"top": {"ionisation_energy": 8.17, "electron_affinity": 4.05}, "bottom": {"ionisation_energy": 10.22, "electron_affinity": 6.1}, "gap": 4.12}, "HSE06": {"top": {"ionisation_energy": 8.07, "electron_affinity": 3.91}, "bottom": {"ionisation_energy": 10.27, "electron_affinity": 6.11}, "gap": 4.16}}}, "r²SCAN+rVV10_structure": {"about": "Coordinations are Hoppe's effective ones, with their weighted bond lengths. An anion's charge is Bader's, with its hydrogens'. A face's anions are those down to 1.2 Å under its outer layer of cations.", "space_group_within_0.05_A": "Pm", "its_cut_leaves_two_like_faces": false, "the_crystal": {"coordination": 4.9, "bond_A": 1.931, "bader_charge_e": 1.95, "anions": ["4 O on 3 cations at 1.89 Å, -1.30 e", "2 O on 4 cations at 2.01 Å, -1.31 e"]}, "layers_of_cations_from_the_top": {"coordination": [4.5, 4.9, 4.3], "bond_A": [1.922, 1.928, 1.914], "bader_charge_e": [1.92, 1.96, 1.91]}, "spacings_between_them_A": [2.973, 3.083], "their_changes_from_the_crystal's_percent": [0.1, 3.6], "each_face's_anions_and_any_foreign_ones_inside": {"top": ["2 O on 3 cations at 1.95 Å, -1.27 e"], "bottom": ["1 O on 2 cations at 1.77 Å, -1.24 e", "1 O on 3 cations at 1.93 Å, -1.28 e", "1 O on 4 cations at 2.01 Å, -1.29 e"]}, "cell_A": [[3.042, 0.0, 0.0], [0.0, 5.813, 0.0], [0.0, 0.0, 22.0]], "fractional_positions": {"O": "0.4990 0.2139 0.6825; 0.4991 0.7802 0.6816; 0.9991 0.4939 0.5925; 0.9990 0.0013 0.5852; 0.4990 0.7207 0.4990; 0.4988 0.2675 0.4955; 0.9987 0.4741 0.4126; 0.9986 0.0463 0.3916; 0.4981 0.6888 0.3175", "Ga": "0.9991 0.9976 0.6711; 0.4991 0.4962 0.6412; 0.4990 0.9951 0.5393; 0.9990 0.5152 0.5028; 0.4988 0.2451 0.4060; 0.9981 0.7442 0.3557"}}, "run_times": ["a crystal's r²SCAN+rVV10 relaxation in VASP, with steps from PET-MAD (10 atoms): 616 s on 16 vCPUs (AMD EPYC).", "a search of the faces with the learned potential PET-MAD, 2 runs (15 atoms): 99 to 144 s each on 16 vCPUs (AMD EPYC, Intel Xeon).", "a film's r²SCAN+rVV10 relaxation in VASP, with steps from PET-MAD (15 atoms): 514 s on 16 vCPUs (Intel Xeon).", "a film's single points in VASP, in r²SCAN+rVV10, r²SCAN, PBEsol and the LDA, with Bader's charges by critic2 (15 atoms): 311 s on 16 vCPUs (AMD EPYC).", "a film's one-shot HSE06 single point in VASP, after one in r²SCAN+rVV10 (15 atoms): 354 s on 16 vCPUs (AMD EPYC).", "a film's HSE06 single point in VASP, after one in r²SCAN+rVV10 (15 atoms): 2,259 s on 32 vCPUs (AMD EPYC).", "a crystal's single points in VASP, in r²SCAN+rVV10, r²SCAN, PBEsol and the LDA, with Bader's charges by critic2 (10 atoms): 304 s on 8 vCPUs (AMD EPYC).", "a crystal's one-shot HSE06 single point in VASP, after one in r²SCAN+rVV10, 2 runs (10 atoms): 387 to 464 s each on 16 vCPUs (AMD EPYC).", "a crystal's HSE06 single point in VASP, after one in r²SCAN+rVV10, 2 runs (10 atoms): 4,086 to 6,124 s each on 32 vCPUs (AMD EPYC).", "a crystal's single points in VASP, in r²SCAN+rVV10, r²SCAN, PBEsol and the LDA, with Bader's charges by critic2 (10 atoms): 281 s on 16 vCPUs (Intel Xeon)."]}